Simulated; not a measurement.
{"formula": "Pt2Si", "space_group": "P-62m", "property": "phonon spectrum", "method": {"name": "harmonic phonons by finite displacements in r²SCAN", "program": "Our DFT code for the forces and phonopy 4.13 for the interpolation, with our own scripts for the force constants and sums", "known_error": "In our tests of r²SCAN, 11 of 136 crystals with a measured structure had an imaginary mode, and in 7 crystals whose lowest mode was at 20i to 73i cm⁻¹, VASP's lay within 9 cm⁻¹ of it."}, "notes": ["The force constants are from frozen waves at 6 distinct wavevectors, on a superlattice that is at least 12 Å across.", "The electrons are smeared by 0.15 eV, which weakens any anomaly that comes from the Fermi surface.", "The zone's boundary is listed only where a wave doubles the cell.", "In a metal an imaginary mode can depend on the functional: in our test on a compound without moments, one of about 70i cm⁻¹ in r²SCAN was a real 75 in PBEsol.", "The k-points can move a metal's low modes far: in our tests a denser mesh raised one by half in one metal, and made a large imaginary one real in another.", "The dispersion's lines are in the reciprocal axes of the conventional cell, and run from Γ up to the wave that doubles the primitive cell. A point with * is interpolated, which is least sure for the lowest branches, and can make a real mode imaginary.", "A negative frequency is an imaginary one.", "The values leave out spin–orbit coupling.", "The remaining notes are on the crystal's structure and ground state.", "A real form can lie above another if it is made at high pressure or temperature. DFT can also misrank two forms, as r²SCAN puts rutile above anatase, and hcp Co above bcc."], "caution": "Some of these results are doubtful; see the notes after them.", "structure": {"cell": {"a": 6.473, "c": 3.612}, "sites": [["Pt", "3f", 0.3814, 0, 0], ["Pt", "3g", 0.7238, 0, 0.5], ["Si", "1a", 0, 0, 0], ["Si", "2d", "1/3", "2/3", 0.5]], "relaxed_in": "r²SCAN", "starting_structure": "a calculated one from the Materials Project"}, "values": {"has_imaginary_modes": true, "most_imaginary_frequency_cm-1": -44, "most_imaginary_at": "Γ", "highest_frequency_cm-1": 418, "optical_frequencies_at_gamma_cm-1": [-44, 39, 60, 60, 62, 81, 103, 103, 108, 108, 114, 114, 147, 147, 153, 157, 161, 296, 327, 327, 373, 373, 389, 389], "frequencies_at_zone_boundary_cm-1": {"M": [-33, -18, -4, 29, 45, 54, 63, 66, 71, 90, 93, 107, 119, 131, 132, 143, 144, 144, 147, 164, 295, 329, 338, 355, 385, 406, 418], "A": [28, 28, 42, 42, 67, 86, 86, 89, 89, 101, 108, 115, 133, 140, 143, 143, 150, 150, 150, 214, 325, 325, 350, 361, 361, 378, 378], "L": [32, 46, 51, 59, 73, 74, 80, 93, 96, 97, 105, 109, 127, 128, 138, 151, 159, 168, 168, 173, 325, 329, 336, 356, 363, 375, 392]}, "dispersion_cm-1": {"(ζ, 0, 0)": {"ζ = 0": [-44, 0, 0, 0, 39, 60, 60, 62, 81, 103, 103, 108, 108, 114, 114, 147, 147, 153, 157, 161, 296, 327, 327, 373, 373, 389, 389], "ζ = 1/4*": [-36, -7, 26, 34, 43, 46, 59, 68, 80, 90, 96, 103, 110, 126, 130, 137, 146, 154, 155, 159, 296, 328, 339, 361, 368, 404, 407], "ζ = 1/2": [-33, -18, -4, 29, 45, 54, 63, 66, 71, 90, 93, 107, 119, 131, 132, 143, 144, 144, 147, 164, 295, 329, 338, 355, 385, 406, 418]}, "(ζ, ζ, 0)": {"ζ = 0": [-44, 0, 0, 0, 39, 60, 60, 62, 81, 103, 103, 108, 108, 114, 114, 147, 147, 153, 157, 161, 296, 327, 327, 373, 373, 389, 389], "ζ = 1/3*": [-40, -17, -17, 27, 27, 68, 68, 70, 73, 73, 102, 110, 121, 121, 139, 141, 142, 142, 157, 157, 295, 333, 333, 351, 402, 402, 417], "ζ = 1/2": [-33, -18, -4, 29, 45, 54, 63, 66, 71, 90, 93, 107, 119, 131, 132, 143, 144, 144, 147, 164, 295, 329, 338, 355, 385, 406, 418]}, "(0, 0, ζ)": {"ζ = 0": [-44, 0, 0, 0, 39, 60, 60, 62, 81, 103, 103, 108, 108, 114, 114, 147, 147, 153, 157, 161, 296, 327, 327, 373, 373, 389, 389], "ζ = 1/4": [39, 39, 51, 58, 58, 65, 65, 74, 80, 97, 109, 109, 138, 138, 139, 147, 147, 147, 164, 167, 326, 326, 329, 367, 367, 383, 383], "ζ = 1/2": [28, 28, 42, 42, 67, 86, 86, 89, 89, 101, 108, 115, 133, 140, 143, 143, 150, 150, 150, 214, 325, 325, 350, 361, 361, 378, 378]}}, "density_of_states": {"bin_width_cm-1": 25, "percent_of_modes": [2, 10, 12, 11, 13, 14, 11, 1, 0, 0, 0, 1, 2, 9, 7, 6, 2], "percent_imaginary": 1.5}, "mean_frequency_cm-1": null, "zero_point_energy_meV_per_atom": null, "vibrational_entropy_J_per_K_mol_atoms": null, "isochoric_heat_capacity_J_per_K_mol_atoms": null}, "ground_state": {"method": "r²SCAN", "program": "our DFT code", "energy_above_hull_meV_per_atom": 122, "magnetic_order": "none"}, "notes_on_the_results": {"notes": ["The imaginary modes weren't calculated again with more k-points, although too few can make one where the bands are steep.", "There are imaginary modes at 2 of the 6 wavevectors that were calculated. The lowest calculated mode is 44i cm⁻¹ at Γ. It has 95% of its kinetic energy on Si, and moves the atoms mostly along c. Si moves furthest. So the crystal, as calculated, would distort at 0 K, unless zero-point motion prevents it. Heat can make such a structure stable, which harmonic phonons can't show.", "The sums over the modes don't count as values, since they need every mode to be real. With every imaginary mode, which is 1.5% of all, taken as a real one of the same size, the sums over the zone give a mean frequency of 166 cm⁻¹, a zero-point energy of 30.8 meV per atom, and at 298 K an entropy of 38.7 and a heat capacity of 23.1 J/(K·mol of atoms). The lowest gap in the spectrum runs from 214 to 295 cm⁻¹.", "The remaining notes are on the crystal's structure and ground state.", "The crystal lies 122 meV per atom above another structure of this formula, a measured one (COD 1539010) in space group I4/mmm."]}, "run_times": {"this_property": ["Our DFT code, r²SCAN single point (9 atoms, 1,024 k-points): 43 s on 4 vCPUs (AMD EPYC).", "Our DFT code, r²SCAN single point, 39 runs: from 25 s (9 atoms, 1,024 k-points) to 3.9 min (36 atoms, 256 k-points) on 16 vCPUs (AMD EPYC), summing to 63 min.", "phonopy, phonon spectrum and thermal properties from given force constants (9 atoms): 2 s on 4 vCPUs (AMD EPYC).", "phonopy, phonon density of states from given force constants (9 atoms): 2 s on 4 vCPUs (AMD EPYC).", "phonopy, phonon dispersion from given force constants (9 atoms): 1 s on 4 vCPUs (AMD EPYC).", "Together these used 17 vCPU-hours."]}}